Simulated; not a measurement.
{"material": "amorphous SiO₂/largely crystalline HfO₂ with an oxide layer of 75% Ti and 25% Pm", "family": "dipole layers between amorphous silica and largely crystalline hafnia", "design": {"dopant": "Ti", "codopant": "Pm", "share": 25}, "added_cations_1e14_per_cm2": {"Pm": 1.81, "Ti": 5.44}, "method": "Learned potentials made this structure. NEP89 quenched the two films, and PET-MAD relaxed them, and then, with every mass set to 25 u, melted the middle of the stack at 5000 K, held it at 3200 K for 4.5 ps, cooled it to 1400 K in 9 ps and then to 100 K, and relaxed it. r²SCAN in our DFT code at 500 eV (PAW, Γ point, dipole correction) then relaxed it for up to 12 steps, towards 0.12 eV/Å. Atoms tagged 0 stayed where the potentials put them, and those tagged 2 moved as one body. The undoped stacks' and crystalline oxides' values were calculated beforehand in our DFT code, with the same PAW files. A threshold shift is the vacuum step of a blank, which is the same stack with a layer of HfO₂, less this stack's. The learned potential is poor for open 4f shells, so it melted La in place of Pm, and only the DFT relaxation tells the two apart. There Pm is trivalent, with its 4f electrons held in the core, so their levels are left out of the gap.", "check_against_measurements": "This method missed its check: for six elements, differences between mean shifts were 0.32 V off, where 0.25 was allowed and predicting no change gives 0.44. That supports a large change's direction, and not its size. The other quantities are unchecked. No measured shift was compared for Pm. Measured with Ti alone, in other stacks: about +0.25 V for 1 nm of its oxide (Maeng et al., Applied Physics Letters 96, 082905, 2010).", "limits": "There is no silicon channel, gate metal or fixed charge, and the layer was put at the interface by hand. The potentials have no explicit long-range electrostatics. PET-MAD's energies favour large dipoles more than r²SCAN's do, so it probably exaggerates differences between layers. The slab's free faces can set its gap. The melt's height is fixed by an assumed volume for each oxide, which the added thickness mostly repeats.", "note": "This is one small glass. Its step scatters from glass to glass by 0.6 to 1.2 V, depending on the layer, so only the mean of many is a prediction. A state's shares are as our DFT code divides it among the atoms, and another division would give other shares.", "caution": "Some of these results are doubtful; see the notes after them.", "zero_of_the_shifts": "The blank only adds HfO₂ to HfO₂, which should shift nothing, yet its vacuum step lies 0.26 ± 0.05 V from that of the stack with no layer, for an unknown cause. So the zero of these shifts is unsure by about that much, and those from the blank were mostly more negative than the measured ones. This layer's mean shift is negative from the blank and positive from the stack with no layer, so the calculation doesn't show which way it moves a threshold.", "threshold_shift_of_all_cells_V": {"mean": -0.133, "standard_error": 0.073, "cells": 127, "mean_from_the_stack_with_no_layer": 0.135}, "r2SCAN": {"vacuum_step_hafnia_less_silica_eV": -1.548, "slab_gap_eV": 2.863, "highest_filled_state_shares": {"O": 0.94, "Si": 0.0, "Hf": 0.05, "Ti": 0.0, "Pm": 0.0}, "lowest_empty_state_shares": {"O": 0.19, "Si": 0.0, "Hf": 0.01, "Ti": 0.79, "Pm": 0.0}, "threshold_shift_V": -0.292, "largest_force_left_eV_per_angstrom": 0.101, "dopants": {"Pm": {"effective_coordination_number": 4.54, "oxygen_bond_angstrom": 2.305, "share_of_its_oxygens_on_Si": 0.73, "share_of_its_oxygens_on_Hf": 0.0}, "Ti": {"effective_coordination_number": 4.38, "oxygen_bond_angstrom": 1.883, "share_of_its_oxygens_on_Si": 0.38, "share_of_its_oxygens_on_Hf": 0.42}}, "Si_O_Si_bridges": 41, "oxygens_on_one_Si": 14, "O_O_bonds": 0}, "structure_from_the_learned_potentials": {"cell_angstrom": [10.5, 10.5, 29.0], "elements": "O Si O Si O O Si Si O Si O Si O O O O Si O O O O Si Si O O O Si O O O O O Si O O O O Si O O O O Si O O Si Si Si O O O Si O O Si O O O O O O Si Si O O O O O Si Si Si Si O Hf O O Hf O O O Hf Hf O O O Hf O Hf O Hf O O Hf O O O O Hf O O O O O Hf Hf O O Hf Hf O O Hf Hf O Hf O O Hf O O O O O O O O Hf O Hf O Hf O O O O O O Hf O O O Hf Hf Hf O O O Ti O O O O O Pm O O O O O Ti O Ti Pm Ti Ti O Ti", "tags": "00111000011111000101011110011001010101110110101111110011011000000000001111222222211212111121222212111111212122222222212111122221112212121111211111111111111111111111111", "positions_angstrom": [[10.264, 2.8, 5.29], [2.263, 7.018, 6.834], [4.039, 3.648, 10.57], [8.553, 2.888, 11.334], [4.352, 7.464, 10.492], [3.798, 2.827, 8.079], [10.419, 5.594, 7.33], [8.931, 3.667, 5.798], [3.517, 6.931, 5.831], [5.498, 6.329, 10.982], [6.099, 2.238, 9.273], [4.478, 2.524, 9.516], [6.11, 5.649, 9.652], [4.279, 0.939, 10.023], [2.628, 7.058, 8.415], [5.298, 7.05, 7.655], [6.586, 6.3, 8.247], [10.029, 2.744, 12.091], [7.691, 7.498, 8.312], [9.014, 6.513, 10.406], [1.378, 5.684, 6.651], [0.814, 1.883, 11.514], [2.209, 0.57, 14.031], [9.001, 2.537, 9.776], [0.591, 0.513, 10.654], [4.754, 1.205, 6.138], [3.985, 2.627, 6.475], [6.659, 10.252, 10.534], [1.077, 2.452, 17.238], [5.816, 10.239, 8.108], [1.142, 0.468, 5.92], [0.043, 6.208, 16.127], [9.658, 3.0, 8.36], [3.574, 10.312, 13.563], [2.437, 2.69, 5.926], [1.458, 9.746, 14.633], [10.167, 6.987, 8.106], [9.195, 6.555, 16.965], [2.529, 4.578, 12.873], [1.518, 1.37, 12.848], [7.506, 3.908, 5.012], [1.808, 8.503, 10.437], [5.873, 0.597, 9.478], [3.308, 9.922, 7.23], [1.658, 3.075, 10.81], [5.055, 7.336, 6.068], [0.677, 9.595, 9.841], [9.099, 7.537, 9.18], [6.834, 6.92, 11.741], [7.966, 4.395, 11.462], [9.686, 8.927, 9.778], [2.686, 4.291, 11.263], [1.452, 8.335, 6.326], [1.031, 9.946, 8.326], [2.756, 7.212, 10.002], [3.788, 2.912, 16.876], [5.306, 8.948, 5.844], [2.33, 5.756, 10.595], [1.955, 7.678, 17.784], [5.923, 6.235, 5.202], [10.247, 4.506, 8.512], [1.723, 9.815, 6.905], [6.281, 4.722, 5.774], [6.855, 5.044, 7.263], [4.933, 3.802, 5.846], [8.547, 2.899, 7.181], [9.44, 5.187, 6.108], [0.447, 2.175, 7.775], [0.943, 2.064, 6.205], [4.836, 10.209, 6.802], [2.287, 2.849, 16.232], [8.261, 5.996, 11.741], [9.82, 0.328, 18.052], [0.482, 9.209, 18.499], [0.565, 6.323, 23.924], [0.56, 8.765, 23.986], [9.315, 2.377, 23.563], [2.311, 6.372, 21.966], [4.061, 6.322, 23.923], [2.312, 1.125, 21.982], [2.311, 7.618, 23.555], [4.11, 4.294, 18.502], [0.552, 2.257, 20.308], [9.311, 9.097, 22.173], [7.734, 6.534, 16.247], [5.814, 2.377, 23.563], [3.957, 5.802, 17.035], [6.006, 1.079, 19.856], [7.6, 10.446, 20.275], [2.195, 6.669, 19.835], [5.809, 6.376, 21.965], [4.786, 5.441, 12.097], [0.564, 4.96, 22.448], [2.312, 3.843, 22.166], [7.563, 8.765, 23.988], [0.562, 3.522, 23.982], [9.036, 5.441, 18.192], [9.312, 7.621, 23.556], [5.543, 2.861, 18.856], [3.834, 7.972, 19.76], [5.983, 5.412, 18.593], [3.964, 5.372, 20.249], [4.125, 0.228, 20.314], [9.129, 6.672, 19.903], [4.062, 10.212, 22.464], [0.519, 10.314, 20.291], [9.315, 6.373, 21.969], [0.754, 3.679, 18.975], [7.563, 10.213, 22.466], [5.814, 3.848, 22.168], [7.564, 1.08, 23.941], [2.313, 2.375, 23.564], [0.562, 10.212, 22.464], [9.316, 3.843, 22.164], [7.566, 4.959, 22.445], [0.566, 1.078, 23.94], [4.06, 8.763, 23.984], [9.272, 1.25, 19.839], [4.064, 1.077, 23.939], [2.768, 2.91, 19.338], [2.045, 5.176, 18.338], [6.313, 4.124, 16.658], [2.287, 10.238, 18.331], [5.813, 9.101, 22.176], [7.566, 3.522, 23.978], [5.813, 1.129, 21.982], [5.812, 7.619, 23.555], [5.211, 5.851, 14.841], [5.727, 2.08, 16.653], [9.424, 2.966, 18.542], [4.062, 4.959, 22.447], [2.311, 9.098, 22.173], [7.802, 5.072, 20.358], [9.313, 1.124, 21.983], [7.496, 7.707, 20.038], [7.56, 6.325, 23.919], [0.488, 7.762, 19.993], [2.265, 1.062, 19.902], [0.524, 5.209, 20.332], [5.326, 0.367, 17.917], [4.062, 3.52, 23.98], [7.511, 3.864, 18.705], [4.14, 9.191, 17.999], [5.696, 6.975, 19.808], [5.589, 7.787, 17.872], [3.992, 7.736, 13.22], [8.954, 0.875, 15.154], [2.147, 6.175, 16.62], [7.581, 2.42, 20.136], [3.865, 8.972, 16.046], [7.666, 1.883, 12.222], [2.452, 1.704, 15.129], [6.125, 1.624, 14.82], [5.346, 9.495, 12.176], [7.601, 1.992, 17.337], [9.157, 6.099, 13.041], [7.052, 9.883, 13.517], [9.544, 3.389, 15.635], [9.485, 7.874, 17.9], [9.382, 1.919, 16.592], [2.414, 6.795, 14.855], [7.584, 0.986, 13.901], [0.105, 4.741, 14.137], [5.969, 5.964, 16.543], [2.973, 8.645, 14.583], [1.978, 4.35, 15.696], [3.889, 5.94, 13.645]]}, "structure_after_r2SCAN": {"cell_angstrom": [10.5, 10.5, 29.0], "elements": "O Si O Si O O Si Si O Si O Si O O O O Si O O O O Si Si O O O Si O O O O O Si O O O O Si O O O O Si O O Si Si Si O O O Si O O Si O O O O O O Si Si O O O O O Si Si Si Si O Hf O O Hf O O O Hf Hf O O O Hf O Hf O Hf O O Hf O O O O Hf O O O O O Hf Hf O O Hf Hf O O Hf Hf O Hf O O Hf O O O O O O O O Hf O Hf O Hf O O O O O O Hf O O O Hf Hf Hf O O O Ti O O O O O Pm O O O O O Ti O Ti Pm Ti Ti O Ti", "tags": "00111000011111000101011110011001010101110110101111110011011000000000001111222222211212111121222212111111212122222222212111122221112212121111211111111111111111111111111", "positions_angstrom": [[10.264, 2.8, 5.29], [2.263, 7.018, 6.834], [3.913, 3.545, 10.58], [8.63, 2.771, 11.373], [4.341, 7.359, 10.532], [3.798, 2.827, 8.079], [10.419, 5.594, 7.33], [8.931, 3.667, 5.798], [3.517, 6.931, 5.831], [5.47, 6.204, 10.984], [5.979, 2.062, 9.501], [4.363, 2.422, 9.53], [6.128, 5.609, 9.645], [3.992, 0.84, 9.854], [2.628, 7.058, 8.415], [5.298, 7.05, 7.655], [6.586, 6.3, 8.247], [10.11, 2.597, 12.179], [7.691, 7.498, 8.312], [8.942, 6.449, 10.395], [1.378, 5.684, 6.651], [0.878, 1.819, 11.428], [2.38, 0.384, 13.747], [9.063, 2.509, 9.799], [0.514, 0.451, 10.64], [4.754, 1.205, 6.138], [3.985, 2.627, 6.475], [6.231, 10.008, 10.672], [1.018, 2.181, 17.089], [5.816, 10.239, 8.108], [1.142, 0.468, 5.92], [-0.01, 5.905, 16.053], [9.658, 3.0, 8.36], [3.785, 10.095, 13.523], [2.437, 2.69, 5.926], [1.491, 9.571, 14.168], [10.167, 6.987, 8.106], [9.14, 6.228, 16.9], [2.377, 4.471, 12.785], [1.934, 1.314, 12.525], [7.506, 3.908, 5.012], [1.796, 8.464, 10.436], [5.608, 0.429, 9.567], [3.308, 9.922, 7.23], [1.491, 3.093, 10.627], [5.055, 7.336, 6.068], [0.67, 9.546, 9.828], [9.089, 7.498, 9.188], [6.799, 6.765, 11.82], [8.022, 4.272, 11.519], [9.681, 8.873, 9.8], [2.549, 4.234, 11.164], [1.452, 8.335, 6.326], [1.031, 9.946, 8.326], [2.749, 7.186, 10.001], [3.743, 2.558, 16.764], [5.306, 8.948, 5.844], [2.271, 5.728, 10.553], [1.911, 7.322, 17.744], [5.923, 6.235, 5.202], [10.247, 4.506, 8.512], [1.723, 9.815, 6.905], [6.281, 4.722, 5.774], [6.855, 5.044, 7.263], [4.933, 3.802, 5.846], [8.547, 2.899, 7.181], [9.44, 5.187, 6.108], [0.447, 2.175, 7.775], [0.943, 2.064, 6.205], [4.836, 10.209, 6.802], [2.255, 2.553, 16.084], [8.283, 5.883, 11.763], [9.792, -0.022, 18.033], [0.43, 8.86, 18.47], [0.52, 5.937, 23.864], [0.515, 8.379, 23.926], [9.27, 1.991, 23.503], [2.266, 5.986, 21.906], [4.016, 5.936, 23.863], [2.267, 0.739, 21.922], [2.266, 7.232, 23.495], [4.077, 3.92, 18.407], [0.527, 1.881, 20.245], [9.266, 8.711, 22.113], [7.678, 6.234, 16.193], [5.769, 1.991, 23.503], [3.913, 5.467, 16.978], [5.968, 0.724, 19.792], [7.549, 10.088, 20.214], [2.148, 6.302, 19.783], [5.764, 5.99, 21.905], [4.753, 5.275, 12.065], [0.519, 4.573, 22.388], [2.267, 3.457, 22.106], [7.518, 8.379, 23.928], [0.518, 3.135, 23.922], [8.971, 5.1, 18.11], [9.267, 7.235, 23.496], [5.513, 2.503, 18.77], [3.774, 7.6, 19.716], [5.944, 5.057, 18.51], [3.924, 4.989, 20.173], [4.088, -0.155, 20.236], [9.08, 6.306, 19.846], [4.017, 9.825, 22.404], [0.486, 9.935, 20.255], [9.27, 5.987, 21.909], [0.743, 3.314, 18.923], [7.518, 9.827, 22.406], [5.769, 3.461, 22.108], [7.518, 0.693, 23.881], [2.268, 1.988, 23.504], [0.517, 9.825, 22.404], [9.271, 3.457, 22.104], [7.521, 4.573, 22.385], [0.521, 0.692, 23.88], [4.015, 8.377, 23.924], [9.236, 0.892, 19.777], [4.019, 0.691, 23.879], [2.733, 2.52, 19.235], [2.002, 4.82, 18.256], [6.212, 3.786, 16.548], [2.232, 9.879, 18.282], [5.768, 8.715, 22.116], [7.521, 3.136, 23.918], [5.768, 0.743, 21.922], [5.766, 7.233, 23.495], [5.148, 5.587, 14.785], [5.731, 1.71, 16.556], [9.409, 2.63, 18.495], [4.017, 4.573, 22.387], [2.266, 8.712, 22.113], [7.758, 4.698, 20.296], [9.268, 0.738, 21.923], [7.441, 7.325, 19.987], [7.516, 5.938, 23.859], [0.443, 7.385, 19.957], [2.226, 0.688, 19.851], [0.487, 4.824, 20.268], [5.322, 0.019, 17.844], [4.017, 3.134, 23.92], [7.477, 3.516, 18.626], [4.099, 8.862, 17.95], [5.637, 6.594, 19.749], [5.515, 7.45, 17.826], [3.964, 7.499, 13.21], [9.15, 0.671, 15.087], [2.135, 5.865, 16.564], [7.544, 2.054, 20.043], [3.708, 8.741, 16.002], [7.762, 1.715, 12.214], [2.369, 1.421, 14.971], [6.203, 1.187, 14.758], [5.615, 9.063, 12.491], [7.602, 1.736, 17.218], [9.226, 5.997, 13.028], [7.483, 9.599, 13.468], [9.483, 3.23, 15.547], [9.442, 7.524, 17.858], [9.436, 1.763, 16.501], [2.342, 6.563, 14.798], [7.769, 0.752, 13.863], [0.106, 4.596, 14.107], [5.926, 5.616, 16.474], [2.891, 8.406, 14.477], [1.969, 4.066, 15.559], [3.817, 5.694, 13.6]]}, "notes_on_the_results": {"known_limit": "Where our DFT code holds a lanthanide's 4f shell in the core, it uses pslibrary's PAW files with an added f projector. That projector was set by agreement with VASP, so a repeat in VASP isn't wholly independent. "}, "run_times": ["melt and quench of 2 cells with the learned potential PET-MAD, 64 runs (167 atoms): 2,032 to 8,424 s each on 4 vCPUs (AMD EPYC, Intel Xeon).", "r²SCAN relaxation in our DFT code, 128 runs (167 atoms): 123 to 1,285 s each on 16 vCPUs (AMD EPYC, Intel Xeon).", "HSE06 single point in our DFT code, 4 runs (167 atoms): 502 to 1,219 s each on 16 vCPUs (AMD EPYC, Intel Xeon)."]}